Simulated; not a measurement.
{"subject": "Diffusion of In along the Σ13 (320)[001] symmetric tilt boundary of Cu (fcc)", "series": ["Solutes and the host's own atoms diffusing along the Σ13 (320)[001] symmetric tilt boundary of Cu (fcc), in which the moving element changes", "Diffusion of In along grain boundaries of Cu (fcc), in which the boundary changes", "Diffusion of In along the Σ13 (320)[001] symmetric tilt boundary of metals, in which the host changes"], "method": "Plane-wave PAW r²SCAN, at a cutoff of 450 eV, with no spin–orbit coupling, zero-point energy, tunnelling or entropy. The periodic cell has 150 sites and one defect, 8.4 Å from its images. Its size is fixed, as are the atoms at its second boundary, 12.6 Å away. The perfect crystal's cell has 108 sites, and meshes that are about as dense. A learned potential proposed the defect's forms and the hops between them, some of several atoms at once, within about 4.5 Å of the boundary. An optimiser of ours then relaxed on r²SCAN's forces the forms that might be lowest, and the forms and saddles of the lowest routes, aiming at 0.03 eV/Å, on 6 k-points and with a Gaussian smearing of 0.25 eV. Those runs had no spin. It passed by those of the host's hops that the potential, corrected by the case's DFT results, put about 0.3 eV or more under their route's top. Hops in which atoms pass from site to site in a ring round the cell were left out. Each relaxed hop was traced from end to end, in steps that move no atom by more than about 1 Å, so a short one may have no points but its ends and its top. No frequencies were calculated. Each energy is a single point on 35 k-points, with a search for lower electronic states, extrapolated from a smearing of 0.15 eV. There the program solves a few k-points and interpolates to the rest, and the search's trials take a coarser mesh. The other methods are such single points on r²SCAN's deciding structures, on 35 k-points, scaled to their own volume of Cu: PBEsol (360 eV, lengths × 0.9964) and RPBE (360 eV, lengths × 1.0269). Lengths, charges and moments are r²SCAN's. A route is a chain of hops that carries In on without end, at least partly along the named direction, and its migration barrier is its highest point over that defect's lowest form. A guest and its vacancy or extra atom travel together, within about half the cell's width, so routes on which they part are left out. Each activation energy counts from the lowest state in its own cell, so where the boundary binds the mover it can have a higher one than the crystal and still carry more. An activation energy adds the cost of forming that defect from the lowest state of In in the same cell, with the host's atoms taken from or given to the perfect crystal.", "known_errors": "In random cases without a gap, a second search, twice as hard and on another potential, changed the easiest direction's value by 0.03 eV on average (2% of the mean value), and by over 0.1 eV in 4 of 32, and the other direction's by 0.02 eV on average (1% of the mean value), and by over 0.1 eV in 3 of 32. In tests, mostly of metals' grain boundaries, a new search in a cell of about twice the area changed the easiest direction's value by 0.15 eV on average (8% of the mean value), and by over 0.1 eV in 7 of 12, and the other direction's by 0.13 eV on average (6% of the mean value), and by over 0.1 eV in 3 of 11. One ordered boundary or interface at 0 K isn't a real one, which is more disordered and has many routes.", "lab_check": "This sort missed its lab check, of activation energies in metals. Differences between guests in one metal were off by 0.41 eV, or 148% of their measured size. Differences between metals' self-diffusion were off by 0.50 eV, or 54% of their measured size. Most guests' measurements are of the triple product, which includes segregation, and were compared with the route's top over the guest in the perfect crystal. The median of three of our higher-energy boundaries stood for a polycrystal. Each was taken in its easiest direction, though a real polycrystal needs the harder ones too.", "clean_boundary": {"method": "r²SCAN", "crystal": "fcc", "sigma": 13, "disorientation_deg": 22.62, "energy_J_m2": 0.842, "excess_volume_A": 0.23, "work_of_separation_J_m2": 3.01, "roomiest_hole_radius_A": 1.97, "roomiest_hole_radius_in_the_bulk_A": 1.79, "repeat_in_coincidence_cells": 1, "found_by": "A search of 3,648 trials on interatomic potentials, ranked by the learned PET-MAD, varied the grains' slide, the boundary's number of atoms and its repeat, at the crystal's composition. r²SCAN relaxed the lowest candidates, and this is the lowest of those that ended soundly, or the simplest that ties with it. Another form lies within 3% of its energy."}, "doubts": ["Some of these results are doubtful; see the notes after them."], "in_the_perfect_crystal": [{"defect": "In on a site", "searched": {"PET-MAD": {"starts": 5, "forms": 1}, "r²SCAN": {"forms": 1}}, "forms": [{"form": "A", "In": {"neighbours_A": {"Cu": [2.61, 2.61, 2.61, 2.61, 2.61, 2.62, 2.62, 2.62, 2.62, 2.62, 2.62, 2.62]}, "next_atom_beyond_those_A": 3.58, "Voronoi_volume_A3": 12.6, "from_the_nearest_Cu_site_A": 0.0, "Bader_charge_e": 0.42}, "over_the_lowest_form_eV": {"r²SCAN": 0.0}}], "lowest_form_over_the_lowest_state_of_In_here_eV": {"r²SCAN": 0.0, "PBEsol": 0.0, "RPBE": 0.0}}, {"defect": "In in place of Cu, with one Cu vacancy", "searched": {"PET-MAD": {"starts": 20, "forms": 5, "paths": 9}, "r²SCAN": {"forms": 2, "paths": 2, "further_tops_looked_at": 1}}, "forms": [{"form": "A", "In": {"neighbours_A": {"Cu": [2.56, 2.56, 2.56, 2.56, 2.61, 2.61, 2.69, 2.69, 2.69, 2.69, 2.76]}, "next_atom_beyond_those_A": 3.38, "Voronoi_volume_A3": 14.1, "from_the_nearest_Cu_site_A": 0.22, "Bader_charge_e": 0.43}, "emptiest_Cu_site_before_it_was_emptied": {"neighbours_A": {"Cu": [2.53, 2.53, 2.53, 2.53, 2.53, 2.53, 2.53, 2.53, 2.53, 2.53, 2.53, 2.53]}, "next_atom_beyond_those_A": 3.58, "Voronoi_volume_A3": 11.4}, "nearest_atom_to_that_site_now_A": 2.31, "In_to_that_A": 2.31, "over_the_lowest_form_eV": {"r²SCAN": 0.0}}, {"form": "B", "In": {"neighbours_A": {"Cu": [2.61, 2.61, 2.61, 2.61, 2.61, 2.62, 2.62, 2.62, 2.62, 2.62, 2.62, 2.62]}, "next_atom_beyond_those_A": 3.56, "Voronoi_volume_A3": 12.7, "from_the_nearest_Cu_site_A": 0.02, "Bader_charge_e": 0.42}, "emptiest_Cu_site_before_it_was_emptied": {"neighbours_A": {"Cu": [2.53, 2.53, 2.53, 2.53, 2.53, 2.53, 2.53, 2.53, 2.53, 2.53, 2.53, 2.53]}, "next_atom_beyond_those_A": 3.58, "Voronoi_volume_A3": 11.4}, "nearest_atom_to_that_site_now_A": 2.43, "In_to_that_A": 4.36, "over_the_lowest_form_eV": {"r²SCAN": 0.29}}], "lowest_form_over_the_lowest_state_of_In_here_eV": {"r²SCAN": 0.86, "PBEsol": 0.96, "RPBE": 0.75}, "main_hops": [{"hop": 1, "between_forms": ["A", "A"], "atoms_that_move_A": [["In", 2.09]], "In_at_the_top": {"neighbours_A": {"Cu": [2.46, 2.46, 2.46, 2.46, 2.78, 2.79, 2.79, 2.79]}, "next_atom_beyond_those_A": 3.32, "Voronoi_volume_A3": 15.6, "Bader_charge_e": 0.5}, "top_over_its_two_ends_eV": {"r²SCAN": [0.43, 0.43]}, "top_over_the_lowest_form_eV": {"r²SCAN": 0.43}}, {"hop": 2, "between_forms": ["A", "B"], "atoms_that_move_A": [["Cu", 2.42]], "Cu_at_the_top": {"neighbours_A": {"Cu": [2.34, 2.34, 2.34, 2.35]}, "next_atom_beyond_those_A": 2.74, "Voronoi_volume_A3": 14.5, "Bader_charge_e": 0.07}, "top_over_its_two_ends_eV": {"r²SCAN": [0.83, 0.54]}, "top_over_the_lowest_form_eV": {"r²SCAN": 0.83}}], "lowest_route_in_any_direction": {"hops_in_a_repeat": 7, "repeat_A": 2.53, "highest_hop": 2, "migration_barrier_eV": {"r²SCAN": 0.83, "PBEsol": 0.84, "RPBE": 0.71}}}, {"defect": "In as an interstitial, or on a site beside an interstitial Cu atom", "not_calculated": "The learned potential put this defect's forms, and any routes that it found, over 1 eV above another's."}], "at_the_boundary": [{"defect": "In on a site", "searched": {"PET-MAD": {"starts": 26, "forms": 11}, "r²SCAN": {"forms": 1}}, "forms": [{"form": "A", "In": {"height_A": 0.0, "neighbours_A": {"Cu": [2.71, 2.71, 2.73, 2.73, 2.73, 2.73, 2.74, 2.74, 2.75, 2.75, 2.79, 2.86, 2.86]}, "next_atom_beyond_those_A": 3.56, "Voronoi_volume_A3": 14.7, "from_the_nearest_Cu_site_A": 0.05, "Bader_charge_e": 0.46}, "over_the_lowest_form_eV": {"r²SCAN": 0.0}}], "lowest_form_over_the_lowest_state_of_In_here_eV": {"r²SCAN": 0.0, "PBEsol": 0.0, "RPBE": 0.0}}, {"defect": "In in place of Cu, with one Cu vacancy", "searched": {"PET-MAD": {"starts": 207, "forms": 149, "paths": 196}, "r²SCAN": {"forms": 18, "paths": 15, "further_tops_looked_at": 6}}, "forms": [{"form": "A", "In": {"height_A": 1.26, "neighbours_A": {"Cu": [2.54, 2.6, 2.66, 2.71, 2.72, 2.73, 2.76, 2.82, 2.87, 2.93, 2.96, 3.03, 3.07, 3.15, 3.29]}, "next_atom_beyond_those_A": 3.83, "Voronoi_volume_A3": 15.0, "from_the_nearest_Cu_site_A": 0.61, "Bader_charge_e": 0.47}, "emptiest_Cu_site_before_it_was_emptied": {"height_A": 1.13, "neighbours_A": {"Cu": [2.27, 2.36, 2.41, 2.41, 2.45, 2.45, 2.51, 2.51, 2.53, 2.68]}, "next_atom_beyond_those_A": 3.32, "Voronoi_volume_A3": 11.3}, "nearest_atom_to_that_site_now_A": 1.92, "In_to_that_A": 1.95, "over_the_lowest_form_eV": {"r²SCAN": 0.0}}, {"form": "B", "In": {"height_A": 0.03, "neighbours_A": {"Cu": [2.68, 2.69, 2.7, 2.71, 2.74, 2.74, 2.75, 2.75, 2.75, 2.76, 2.79, 2.83, 2.86]}, "next_atom_beyond_those_A": 3.51, "Voronoi_volume_A3": 14.5, "from_the_nearest_Cu_site_A": 0.05, "Bader_charge_e": 0.44}, "emptiest_Cu_site_before_it_was_emptied": {"height_A": 1.13, "neighbours_A": {"Cu": [2.27, 2.36, 2.41, 2.41, 2.45, 2.45, 2.51, 2.51, 2.53, 2.68]}, "next_atom_beyond_those_A": 3.32, "Voronoi_volume_A3": 11.3}, "nearest_atom_to_that_site_now_A": 1.8, "In_to_that_A": 4.46, "over_the_lowest_form_eV": {"r²SCAN": 0.06}}, {"form": "C", "In": {"height_A": 0.0, "neighbours_A": {"Cu": [2.54, 2.54, 2.58, 2.75, 2.75, 2.75, 2.75, 2.93, 2.94, 3.14, 3.15, 3.16, 3.16]}, "next_atom_beyond_those_A": 3.32, "Voronoi_volume_A3": 15.5, "from_the_nearest_Cu_site_A": 1.14, "Bader_charge_e": 0.47}, "emptiest_Cu_site_before_it_was_emptied": {"height_A": 1.13, "neighbours_A": {"Cu": [2.27, 2.36, 2.41, 2.41, 2.45, 2.45, 2.51, 2.51, 2.53, 2.68]}, "next_atom_beyond_those_A": 3.32, "Voronoi_volume_A3": 11.3}, "nearest_atom_to_that_site_now_A": 1.14, "In_to_that_A": 1.14, "over_the_lowest_form_eV": {"r²SCAN": 0.07}}, {"form": "D", "In": {"height_A": 1.32, "neighbours_A": {"Cu": [2.49, 2.49, 2.56, 2.66, 2.66, 2.67, 2.67, 2.82, 2.96, 2.97, 3.04, 3.04, 3.06]}, "next_atom_beyond_those_A": 3.24, "Voronoi_volume_A3": 14.2, "from_the_nearest_Cu_site_A": 0.42, "Bader_charge_e": 0.45}, "emptiest_Cu_site_before_it_was_emptied": {"height_A": 1.13, "neighbours_A": {"Cu": [2.27, 2.36, 2.41, 2.41, 2.45, 2.45, 2.51, 2.51, 2.53, 2.68]}, "next_atom_beyond_those_A": 3.32, "Voronoi_volume_A3": 11.3}, "nearest_atom_to_that_site_now_A": 1.81, "In_to_that_A": 4.99, "over_the_lowest_form_eV": {"r²SCAN": 0.42}}, {"form": "E", "In": {"height_A": 4.0, "neighbours_A": {"Cu": [2.54, 2.55, 2.58, 2.61, 2.63, 2.64, 2.64, 2.69, 2.78, 2.8, 2.81, 3.07]}, "next_atom_beyond_those_A": 3.21, "Voronoi_volume_A3": 13.7, "from_the_nearest_Cu_site_A": 0.29, "Bader_charge_e": 0.44}, "emptiest_Cu_site_before_it_was_emptied": {"height_A": 2.45, "neighbours_A": {"Cu": [2.45, 2.45, 2.46, 2.46, 2.47, 2.49, 2.51, 2.55, 2.55, 2.62, 2.62, 2.62]}, "next_atom_beyond_those_A": 3.44, "Voronoi_volume_A3": 11.3}, "nearest_atom_to_that_site_now_A": 1.65, "In_to_that_A": 4.18, "host_atoms_well_off_their_sites": 4, "over_the_lowest_form_eV": {"r²SCAN": 1.14}}, {"form": "F", "In": {"height_A": 2.66, "neighbours_A": {"Cu": [2.56, 2.58, 2.62, 2.68, 2.74, 2.75, 2.77, 2.79, 2.87, 2.87, 2.92, 2.97, 3.16]}, "next_atom_beyond_those_A": 3.68, "Voronoi_volume_A3": 15.5, "from_the_nearest_Cu_site_A": 0.48, "Bader_charge_e": 0.45}, "emptiest_Cu_site_before_it_was_emptied": {"height_A": 4.28, "neighbours_A": {"Cu": [2.46, 2.46, 2.49, 2.51, 2.51, 2.52, 2.56, 2.56, 2.56, 2.58, 2.58, 2.59]}, "next_atom_beyond_those_A": 3.51, "Voronoi_volume_A3": 11.5}, "nearest_atom_to_that_site_now_A": 2.27, "In_to_that_A": 2.27, "host_atoms_well_off_their_sites": 1, "over_the_lowest_form_eV": {"r²SCAN": 1.17}}], "lowest_form_over_the_lowest_state_of_In_here_eV": {"r²SCAN": 0.25, "PBEsol": 0.23, "RPBE": 0.2}, "main_hops": [{"hop": 1, "between_forms": ["D", "B"], "atoms_that_move_A": [["Cu", 2.8], ["In", 2.4], ["Cu", 2.07], ["Cu", 1.87]], "In_at_the_top": {"height_A": 0.61, "neighbours_A": {"Cu": [2.52, 2.53, 2.63, 2.66, 2.67, 2.72, 2.72, 2.8, 2.87, 3.14]}, "next_atom_beyond_those_A": 3.37, "Voronoi_volume_A3": 16.2, "Bader_charge_e": 0.46}, "top_over_its_two_ends_eV": {"r²SCAN": [0.68, 1.04]}, "top_over_the_lowest_form_eV": {"r²SCAN": 1.1}}, {"hop": 2, "between_forms": ["one that isn't listed", "one that isn't listed"], "atoms_that_move_A": [["Cu", 2.11], ["In", 1.97], ["Cu", 1.04], ["Cu", 1.03], ["Cu", 0.98], ["Cu", 0.97]], "In_at_the_top": {"height_A": 2.71, "neighbours_A": {"Cu": [2.54, 2.56, 2.56, 2.62, 2.62, 2.64, 2.68, 2.8, 2.84, 2.84, 2.89, 2.91]}, "next_atom_beyond_those_A": 3.25, "Voronoi_volume_A3": 14.3, "Bader_charge_e": 0.46}, "top_over_the_lowest_form_eV": {"r²SCAN": 1.54}}, {"hop": 3, "between_forms": ["E", "F"], "atoms_that_move_A": [["Cu", 2.78], ["In", 2.04], ["Cu", 0.8]], "In_at_the_top": {"height_A": 3.1, "neighbours_A": {"Cu": [2.43, 2.57, 2.67, 2.69, 2.71, 2.72, 2.73, 2.87, 2.9, 3.03]}, "next_atom_beyond_those_A": 3.23, "Voronoi_volume_A3": 16.1, "Bader_charge_e": 0.51}, "top_over_its_two_ends_eV": {"r²SCAN": [0.45, 0.43]}, "top_over_the_lowest_form_eV": {"r²SCAN": 1.6}}], "lowest_route_along_[001]": {"hops_in_a_repeat": 8, "repeat_A": {"[001]": 3.58, "[2-30]": 0.0}, "highest_hop": 1, "migration_barrier_eV": {"r²SCAN": 1.1, "PBEsol": 1.18, "RPBE": 0.94}}, "lowest_route_along_[2-30]": {"hops_in_a_repeat": 15, "repeat_A": {"[001]": 1.79, "[2-30]": 6.45}, "highest_hop": 3, "migration_barrier_eV": {"r²SCAN": 1.6, "PBEsol": 1.68, "RPBE": 1.37}}}, {"defect": "In as an interstitial, or on a site beside an interstitial Cu atom", "searched": {"PET-MAD": {"starts": 144, "forms": 58, "paths": 446}, "r²SCAN": {"forms": 18, "paths": 12, "further_tops_looked_at": 3}}, "forms": [{"form": "A", "In": {"height_A": 0.0, "neighbours_A": {"Cu": [2.73, 2.74, 2.74, 2.74, 2.74, 2.74, 2.74, 2.75, 2.75, 2.76, 2.84, 2.91, 2.91, 3.26, 3.27]}, "next_atom_beyond_those_A": 3.95, "Voronoi_volume_A3": 14.9, "from_the_nearest_Cu_site_A": 0.12, "Bader_charge_e": 0.48}, "Cu_atom_farthest_off_a_site": {"height_A": 0.0, "neighbours_A": {"Cu": [2.24, 2.24, 2.39, 2.39, 2.49, 2.49, 2.49, 2.49, 2.57, 2.75, 2.75]}, "next_atom_beyond_those_A": 3.43, "Voronoi_volume_A3": 10.8, "from_the_nearest_Cu_site_A": 1.75}, "In_to_that_A": 5.41, "host_atoms_well_off_their_sites": 1, "over_the_lowest_form_eV": {"r²SCAN": 0.0}}, {"form": "B", "In": {"height_A": 0.0, "neighbours_A": {"Cu": [2.51, 2.6, 2.6, 2.69, 2.69, 2.7, 2.75, 2.75, 2.82, 2.82, 2.91, 2.91, 3.18, 3.18, 3.29]}, "next_atom_beyond_those_A": 3.86, "Voronoi_volume_A3": 14.3, "from_the_nearest_Cu_site_A": 0.27, "Bader_charge_e": 0.47}, "Cu_atom_farthest_off_a_site": {"height_A": 0.0, "neighbours_A": {"Cu": [2.25, 2.25, 2.38, 2.38, 2.41, 2.46, 2.48, 2.48], "In": [2.51]}, "next_atom_beyond_those_A": 3.02, "Voronoi_volume_A3": 11.0, "from_the_nearest_Cu_site_A": 1.8}, "In_to_that_A": 2.51, "host_atoms_well_off_their_sites": 1, "over_the_lowest_form_eV": {"r²SCAN": 0.32}}, {"form": "C", "In": {"height_A": 1.12, "neighbours_A": {"Cu": [2.44, 2.5, 2.52, 2.55, 2.62, 2.64, 2.64, 2.67, 2.69, 2.7, 2.71]}, "next_atom_beyond_those_A": 3.18, "Voronoi_volume_A3": 13.1, "from_the_nearest_Cu_site_A": 0.18, "Bader_charge_e": 0.42}, "Cu_atom_farthest_off_a_site": {"height_A": 0.03, "neighbours_A": {"Cu": [2.25, 2.29, 2.37, 2.43, 2.49, 2.51, 2.61, 2.67, 2.67, 2.69], "In": [2.62]}, "next_atom_beyond_those_A": 3.51, "Voronoi_volume_A3": 11.2, "from_the_nearest_Cu_site_A": 1.71}, "In_to_that_A": 2.62, "host_atoms_well_off_their_sites": 1, "over_the_lowest_form_eV": {"r²SCAN": 1.12}}, {"form": "D", "In": {"height_A": 0.0, "neighbours_A": {"Cu": [2.38, 2.39, 2.54, 2.54, 2.65, 2.65, 2.68, 2.68, 2.68, 2.68, 2.85]}, "next_atom_beyond_those_A": 3.6, "Voronoi_volume_A3": 12.8, "from_the_nearest_Cu_site_A": 1.74, "Bader_charge_e": 0.38}, "over_the_lowest_form_eV": {"r²SCAN": 1.37}}, {"form": "E", "In": {"height_A": 0.08, "neighbours_A": {"Cu": [2.48, 2.52, 2.62, 2.63, 2.63, 2.66, 2.68, 2.68, 2.71, 2.78]}, "next_atom_beyond_those_A": 3.18, "Voronoi_volume_A3": 14.5, "from_the_nearest_Cu_site_A": 0.11, "Bader_charge_e": 0.43}, "Cu_atom_farthest_off_a_site": {"height_A": 0.01, "neighbours_A": {"Cu": [2.26, 2.26, 2.42, 2.44, 2.49, 2.49, 2.5, 2.53, 2.59, 2.62, 2.66]}, "next_atom_beyond_those_A": 3.46, "Voronoi_volume_A3": 11.0, "from_the_nearest_Cu_site_A": 1.74}, "In_to_that_A": 4.12, "host_atoms_well_off_their_sites": 2, "over_the_lowest_form_eV": {"r²SCAN": 1.55}}], "lowest_form_over_the_lowest_state_of_In_here_eV": {"r²SCAN": 0.22, "PBEsol": 0.22, "RPBE": 0.2}, "main_hops": [{"hop": 1, "between_forms": ["D", "B"], "atoms_that_move_A": [["Cu", 1.78], ["In", 1.75]], "In_at_the_top": {"height_A": 0.0, "neighbours_A": {"Cu": [2.41, 2.41, 2.53, 2.57, 2.57, 2.61, 2.63, 2.63]}, "next_atom_beyond_those_A": 3.05, "Voronoi_volume_A3": 13.8, "Bader_charge_e": 0.41}, "top_over_its_two_ends_eV": {"r²SCAN": [0.11, 1.16]}, "top_over_the_lowest_form_eV": {"r²SCAN": 1.48}}, {"hop": 2, "between_forms": ["E", "C"], "atoms_that_move_A": [["Cu", 2.59], ["In", 2.42], ["Cu", 1.72], ["Cu", 1.01]], "In_at_the_top": {"height_A": 0.32, "neighbours_A": {"Cu": [2.4, 2.5, 2.55, 2.55, 2.68, 2.74, 2.82, 2.82, 2.86, 3.04]}, "next_atom_beyond_those_A": 3.14, "Voronoi_volume_A3": 14.9, "Bader_charge_e": 0.46}, "top_over_its_two_ends_eV": {"r²SCAN": [0.45, 0.88]}, "top_over_the_lowest_form_eV": {"r²SCAN": 2.0}}], "lowest_route_along_[001]": {"hops_in_a_repeat": 3, "repeat_A": {"[001]": 3.58, "[2-30]": 0.0}, "highest_hop": 1, "migration_barrier_eV": {"r²SCAN": 1.48, "PBEsol": 1.49, "RPBE": 1.24}}, "lowest_route_along_[2-30]": {"hops_in_a_repeat": 10, "repeat_A": {"[001]": 1.79, "[2-30]": 6.45}, "highest_hop": 2, "migration_barrier_eV": {"r²SCAN": 2.0, "PBEsol": 2.02, "RPBE": 1.69}}}], "result": {"in the perfect crystal": {"carried_in_r²SCAN_by": "In in place of Cu, with one Cu vacancy", "activation_energy_eV": {"r²SCAN": 1.69, "PBEsol": 1.79, "RPBE": 1.46}}, "along [001]": {"carried_in_r²SCAN_by": "In in place of Cu, with one Cu vacancy", "activation_energy_eV": {"r²SCAN": 1.35, "PBEsol": 1.41, "RPBE": 1.14}}, "along [2-30]": {"carried_in_r²SCAN_by": "In in place of Cu, with one Cu vacancy", "activation_energy_eV": {"r²SCAN": 1.85, "PBEsol": 1.91, "RPBE": 1.57}}, "segregation_energy_eV_negative_if_bound": {"r²SCAN": -0.96, "PBEsol": -0.96, "RPBE": -0.81}, "easiest_top_over_the_lowest_state_in_the_perfect_crystal_eV": {"r²SCAN": 0.4, "PBEsol": 0.46, "RPBE": 0.34}, "easiest_direction_less_the_perfect_crystal_eV": {"r²SCAN": -0.34, "PBEsol": -0.38, "RPBE": -0.32}, "agreement": "The methods agree on the sign. In r²SCAN, PBEsol and RPBE the activation energy is lower along the boundary. They span 0.06 eV, or 16% of the largest.", "with_the_segregation_energy_counted": {"about": "That difference plus the segregation energy is the change in the activation energy of the flux of In, while it's dilute and in equilibrium with the perfect crystal. A strongly bound one soon fills its sites, and then gains less.", "easiest_direction_less_the_perfect_crystal_eV": {"r²SCAN": -1.3, "PBEsol": -1.34, "RPBE": -1.13}, "agreement": "The methods agree on the sign. In r²SCAN, PBEsol and RPBE that flux has a lower activation energy along the boundary. They span 0.21 eV, or 16% of the largest."}, "log10_rates": {"about": "The common logarithm of (kT/h) exp(−E/kT), per second, with that activation energy as E. The prefactor is assumed, and entropies and correlation are left out, so it may be off by a few powers of ten.", "at_100_C": {"easiest direction": {"r²SCAN": -5.3, "PBEsol": -6.2, "RPBE": -2.5, "spread": 3.7}, "perfect crystal": {"r²SCAN": -9.9, "PBEsol": -11.3, "RPBE": -6.8, "spread": 4.5}}, "at_400_C": {"easiest direction": {"r²SCAN": 3.0, "PBEsol": 2.6, "RPBE": 4.6, "spread": 2.0}, "perfect crystal": {"r²SCAN": 0.5, "PBEsol": -0.3, "RPBE": 2.2, "spread": 2.5}}}}, "structures": {"of": "In in place of Cu, with one Cu vacancy, at the boundary, relaxed in r²SCAN", "cell_A": [[5.3635, 6.4461, 0.0], [-5.3635, 6.4461, 0.0], [0.0, 0.0, 25.2424]], "boundary_at_z_A": 12.62, "symbols": "Cu Cu Cu Cu Cu Cu Cu Cu Cu Cu Cu Cu Cu Cu Cu Cu Cu Cu Cu Cu Cu Cu Cu Cu Cu Cu Cu Cu Cu Cu Cu Cu Cu Cu Cu Cu Cu Cu Cu Cu Cu Cu Cu Cu Cu Cu Cu Cu Cu Cu Cu Cu Cu Cu Cu Cu Cu Cu Cu Cu Cu Cu Cu Cu Cu Cu Cu Cu Cu Cu Cu Cu Cu Cu Cu Cu Cu Cu Cu Cu Cu Cu Cu Cu Cu Cu Cu Cu Cu Cu Cu Cu Cu Cu Cu Cu Cu Cu Cu Cu Cu Cu Cu Cu Cu Cu Cu Cu Cu Cu Cu Cu Cu Cu Cu Cu Cu Cu Cu Cu Cu Cu Cu Cu Cu Cu Cu Cu Cu Cu Cu Cu Cu Cu Cu Cu Cu Cu Cu Cu Cu Cu Cu Cu Cu Cu Cu Cu In", "lowest_form_A": [[-0.0, 8.95, 0.0], [1.79, 12.72, 0.0], [-0.0, 11.37, 1.13], [1.79, 7.45, 1.27], [1.79, 9.88, 1.74], [1.79, 9.88, 23.51], [1.79, 7.45, 23.97], [-0.0, 11.37, 24.11], [1.79, 2.5, 0.0], [3.58, 6.27, 0.0], [1.79, 4.93, 1.13], [3.58, 1.01, 1.27], [3.58, 3.43, 1.74], [3.58, 3.43, 23.51], [3.58, 1.01, 23.97], [1.79, 4.93, 24.11], [3.58, 8.95, 0.0], [5.36, 12.72, 0.0], [3.58, 11.37, 1.13], [5.36, 7.45, 1.27], [5.36, 9.88, 1.74], [5.36, 9.88, 23.51], [5.36, 7.45, 23.97], [3.58, 11.37, 24.11], [1.79, 12.39, 2.45], [0.0, 8.44, 2.72], [0.0, 10.85, 3.44], [1.79, 6.92, 3.82], [1.79, 9.37, 4.3], [1.79, 11.86, 4.89], [0.01, 7.89, 5.27], [0.01, 10.34, 5.86], [-1.78, 6.38, 6.32], [1.79, 8.86, 6.8], [1.79, 11.33, 7.36], [0.02, 7.36, 7.75], [0.03, 9.83, 8.36], [-0.02, 12.3, 8.79], [1.8, 8.33, 9.29], [1.8, 10.84, 9.88], [0.02, 6.78, 10.15], [0.01, 11.92, 11.36], [0.02, 6.62, 12.57], [1.84, 10.69, 12.85], [1.82, 8.13, 13.4], [-0.03, 12.03, 13.92], [0.04, 9.59, 14.35], [0.06, 7.07, 14.99], [1.8, 11.04, 15.38], [1.8, 8.57, 15.92], [-0.02, 12.5, 16.42], [0.02, 10.02, 16.88], [0.03, 7.54, 17.46], [1.79, 11.5, 17.88], [1.79, 9.01, 18.42], [-1.77, 6.52, 18.92], [0.01, 10.47, 19.37], [0.01, 8.0, 19.96], [1.79, 11.95, 20.35], [1.79, 9.45, 20.94], [1.79, 7.0, 21.42], [0.0, 10.91, 21.8], [0.0, 8.47, 22.52], [1.79, 12.42, 22.79], [3.58, 5.94, 2.46], [1.79, 1.99, 2.72], [1.78, 4.4, 3.44], [3.58, 0.48, 3.82], [3.58, 2.93, 4.29], [3.57, 5.4, 4.89], [1.79, 1.45, 5.26], [1.78, 3.89, 5.88], [-0.01, -0.06, 6.31], [3.59, 2.42, 6.76], [3.58, 4.85, 7.37], [1.78, 0.93, 7.72], [1.78, 3.39, 8.37], [1.8, 5.81, 8.81], [3.58, 1.93, 9.15], [3.63, 4.35, 9.94], [1.74, 0.45, 10.14], [1.83, 2.98, 10.93], [1.8, 5.42, 11.34], [3.54, 1.37, 11.42], [1.76, 0.31, 12.63], [3.53, 4.07, 12.68], [3.61, 1.67, 13.69], [1.79, 5.55, 13.88], [1.78, 3.11, 14.35], [1.79, 0.63, 15.05], [3.57, 4.54, 15.34], [3.6, 2.11, 16.02], [1.79, 6.02, 16.42], [1.79, 3.56, 16.89], [1.79, 1.09, 17.48], [3.58, 5.03, 17.87], [3.59, 2.56, 18.45], [-0.01, 0.08, 18.92], [1.79, 4.01, 19.37], [1.79, 1.55, 19.96], [3.58, 5.5, 20.35], [3.58, 3.0, 20.94], [3.58, 0.55, 21.42], [1.79, 4.46, 21.8], [1.79, 2.02, 22.52], [3.58, 5.97, 22.79], [5.36, 12.38, 2.46], [3.57, 8.44, 2.72], [3.57, 10.85, 3.44], [5.36, 6.93, 3.82], [5.36, 9.37, 4.29], [5.36, 11.84, 4.9], [3.56, 7.89, 5.27], [3.56, 10.35, 5.87], [1.78, 6.36, 6.32], [5.34, 8.87, 6.76], [5.35, 11.3, 7.4], [3.55, 7.36, 7.74], [3.54, 9.83, 8.39], [3.56, 12.3, 8.82], [5.34, 8.37, 9.14], [5.28, 10.71, 9.99], [3.55, 6.88, 10.18], [3.26, 9.25, 11.28], [3.54, 11.8, 11.37], [5.32, 8.03, 11.44], [3.56, 6.69, 12.57], [5.36, 10.45, 12.64], [5.33, 8.09, 13.71], [3.61, 12.06, 13.93], [3.56, 9.59, 14.34], [3.52, 7.06, 15.0], [5.37, 11.0, 15.33], [5.34, 8.56, 16.03], [3.61, 12.5, 16.42], [3.57, 10.03, 16.89], [3.55, 7.53, 17.46], [5.37, 11.47, 17.87], [5.36, 9.0, 18.46], [1.79, 6.51, 18.92], [3.57, 10.47, 19.37], [3.57, 8.0, 19.96], [5.37, 11.94, 20.35], [5.36, 9.45, 20.95], [5.36, 7.0, 21.42], [3.57, 10.91, 21.8], [3.57, 8.47, 22.52], [5.36, 12.41, 22.79], [0.29, 9.21, 11.36]], "top_of_the_easiest_route_A": [[0.0, 8.95, 0.0], [1.79, 12.72, 0.0], [0.0, 11.37, 1.13], [1.79, 7.45, 1.27], [1.79, 9.88, 1.74], [1.79, 9.88, 23.51], [1.79, 7.45, 23.97], [0.0, 11.37, 24.11], [1.79, 2.5, 0.0], [3.58, 6.27, 0.0], [1.79, 4.93, 1.13], [3.58, 1.01, 1.27], [3.58, 3.43, 1.74], [3.58, 3.43, 23.51], [3.58, 1.01, 23.97], [1.79, 4.93, 24.11], [3.58, 8.95, 0.0], [5.36, 12.72, 0.0], [3.58, 11.37, 1.13], [5.36, 7.45, 1.27], [5.36, 9.88, 1.74], [5.36, 9.88, 23.51], [5.36, 7.45, 23.97], [3.58, 11.37, 24.11], [1.79, 12.39, 2.45], [0.0, 8.44, 2.71], [0.0, 10.86, 3.43], [1.79, 6.93, 3.82], [1.79, 9.39, 4.27], [1.8, 11.87, 4.87], [0.01, 7.91, 5.24], [0.0, 10.37, 5.84], [-1.77, 6.4, 6.29], [1.79, 8.89, 6.74], [1.8, 11.33, 7.32], [0.01, 7.38, 7.71], [0.03, 9.87, 8.31], [0.05, 12.32, 8.76], [1.78, 8.4, 9.14], [1.81, 10.86, 9.86], [-0.04, 6.77, 10.1], [0.05, 12.18, 11.27], [1.76, 7.68, 11.36], [-0.02, 6.58, 12.61], [3.28, 9.56, 11.62], [1.77, 8.04, 13.68], [0.03, 11.95, 13.87], [-0.02, 9.51, 14.56], [0.0, 6.98, 15.06], [1.78, 10.95, 15.41], [1.79, 8.5, 16.04], [-0.01, 12.42, 16.43], [-0.01, 9.97, 16.97], [-0.01, 7.48, 17.5], [1.78, 11.44, 17.91], [1.79, 8.96, 18.48], [-1.8, 6.48, 18.93], [-0.01, 10.43, 19.4], [-0.01, 7.97, 19.98], [1.78, 11.92, 20.37], [1.79, 9.43, 20.96], [1.78, 6.98, 21.43], [-0.0, 10.89, 21.81], [-0.0, 8.46, 22.53], [1.79, 12.41, 22.8], [3.58, 5.94, 2.45], [1.79, 2.0, 2.7], [1.79, 4.41, 3.44], [3.59, 0.49, 3.8], [3.58, 2.94, 4.27], [3.58, 5.41, 4.89], [1.8, 1.47, 5.23], [1.8, 3.92, 5.88], [0.0, -0.04, 6.28], [3.59, 2.45, 6.73], [3.59, 4.89, 7.39], [1.81, 0.95, 7.68], [1.8, 3.43, 8.38], [1.8, 5.85, 8.84], [3.61, 1.95, 9.11], [3.73, 4.32, 10.01], [1.84, 0.56, 10.14], [1.84, 2.95, 10.89], [1.78, 5.3, 11.34], [3.81, 1.7, 11.43], [1.81, 0.48, 12.57], [3.48, 4.03, 12.73], [3.62, 1.6, 13.73], [1.78, 5.5, 13.92], [1.77, 3.05, 14.39], [1.77, 0.55, 15.04], [3.56, 4.51, 15.37], [3.55, 2.05, 16.07], [1.77, 5.98, 16.44], [1.77, 3.52, 16.91], [1.77, 1.03, 17.5], [3.56, 4.99, 17.9], [3.56, 2.52, 18.49], [-0.01, 0.03, 18.93], [1.77, 3.98, 19.39], [1.78, 1.52, 19.98], [3.56, 5.47, 20.36], [3.57, 2.98, 20.96], [3.57, 0.53, 21.43], [1.78, 4.44, 21.8], [1.78, 2.02, 22.53], [3.57, 5.96, 22.79], [5.37, 12.39, 2.45], [3.58, 8.44, 2.71], [3.58, 10.86, 3.44], [5.36, 6.94, 3.8], [5.37, 9.38, 4.27], [5.38, 11.85, 4.89], [3.58, 7.91, 5.24], [3.59, 10.36, 5.85], [1.79, 6.38, 6.32], [5.37, 8.89, 6.73], [5.37, 11.32, 7.41], [3.58, 7.39, 7.7], [3.57, 9.85, 8.34], [3.55, 12.3, 8.77], [5.38, 8.37, 9.1], [5.21, 10.68, 10.06], [3.6, 6.89, 10.1], [5.24, 8.19, 11.42], [3.5, 12.0, 11.35], [3.57, 6.65, 12.6], [5.37, 10.46, 12.7], [5.31, 8.04, 13.71], [3.5, 11.96, 13.88], [3.54, 9.53, 14.37], [3.55, 6.99, 15.05], [5.34, 10.94, 15.34], [5.35, 8.5, 16.04], [3.56, 12.43, 16.43], [3.57, 9.96, 16.91], [3.57, 7.48, 17.5], [5.35, 11.43, 17.88], [5.35, 8.96, 18.48], [1.78, 6.48, 18.93], [3.57, 10.43, 19.39], [3.57, 7.96, 19.98], [5.36, 11.92, 20.36], [5.36, 9.43, 20.96], [5.36, 6.97, 21.43], [3.57, 10.89, 21.8], [3.57, 8.46, 22.53], [5.36, 12.41, 22.79], [0.6, 9.84, 12.01]]}, "notes_on_the_results": {"doubts": ["For In in place of Cu, with one Cu vacancy, at the boundary: its highest hop along [001] moves 4 atoms at once, by 9.1 Å in all, in a cell only 8.4 Å wide, so its barrier may depend on that width.", "For In as an interstitial, or on a site beside an interstitial Cu atom, at the boundary: its highest hop along [2-30] moves 4 atoms at once, by 7.7 Å in all, in a cell only 8.4 Å wide, so its barrier may depend on that width."]}, "run_times": ["search for forms and paths on the learned potential PET-MAD, 27 runs (107 to 151 atoms): 2 to 5,518 s each on 8 vCPUs (AMD EPYC, AMD EPYC 9755, Intel Xeon).", "search for forms and paths on the learned potential PET-MAD, 4 runs (149 to 151 atoms): 22 to 6,831 s each on 16 vCPUs (AMD EPYC, AMD EPYC 9755, Intel Xeon).", "force constants on the learned potential PET-MAD, from which DFT's optimiser starts, 26 runs (149 to 151 atoms): 44 to 291 s each on 8 vCPUs (AMD EPYC, AMD EPYC 9755, Intel Xeon).", "r²SCAN relaxations of forms, paths and saddles in the DFT code, 30 runs (149 to 151 atoms): 11 to 87 s each on one H100.", "r²SCAN single point, with a search for lower electronic states, in the DFT code, 18 runs (107 to 151 atoms): 34 to 69 s each on one H100.", "PBEsol stresses of the perfect crystal, for its lattice, in the DFT code (1 atoms): 4 s on 16 vCPUs (AMD EPYC).", "PBEsol single point, with a search for lower electronic states, in the DFT code, 9 runs (149 to 151 atoms): 23 to 38 s each on one H100.", "RPBE stresses of the perfect crystal, for its lattice, in the DFT code (1 atoms): 5 s on 16 vCPUs (AMD EPYC).", "RPBE single point, with a search for lower electronic states, in the DFT code, 9 runs (149 to 151 atoms): 25 to 31 s each on one H100.", "r²SCAN single point, with a search for lower electronic states, in the DFT code, 5 runs (107 to 150 atoms): 30 to 49 s each on one H200.", "PBEsol single point, with a search for lower electronic states, in the DFT code (150 atoms): 27 s on one H200.", "RPBE single point, with a search for lower electronic states, in the DFT code (150 atoms): 25 s on one H200.", "r²SCAN relaxations of forms, paths and saddles in the DFT code, 5 runs (107 to 108 atoms): 109 to 259 s each on 8 vCPUs (AMD EPYC).", "PBEsol single point, with a search for lower electronic states, in the DFT code, 4 runs (107 to 108 atoms): 311 to 441 s each on 8 vCPUs (AMD EPYC).", "RPBE single point, with a search for lower electronic states, in the DFT code, 4 runs (107 to 108 atoms): 323 to 346 s each on 8 vCPUs (AMD EPYC).", "r²SCAN single point, with a search for lower electronic states, in the DFT code (108 atoms): 371 s on 16 vCPUs (AMD EPYC)."]}